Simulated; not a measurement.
{"formula": "Mg3Ta2Al18", "space_group": "Fd-3m", "property": "relaxed structure and formation energy", "method": {"name": "r²SCAN", "program": "dft", "known_error": "On alloys and other crystals with few anions or none in our tests, it missed measured formation enthalpies by 0.05 eV per atom and volumes by 1.5% on average. Its competing phases and elements may have used one too. Put on one zero, their energies agreed within 0.13 meV per atom in nine of ten, but about one magnetic run in fifty ended in another state."}, "notes": ["A learned potential took the relaxation's first steps, and DFT finished it. No distortion of lower symmetry was looked for, except any that an order of spins or orbitals brings, so the crystal may be unstable against one.", "The values with spin–orbit coupling rest on a further run, with no atom moved. All the others leave it out.", "The hull is built from a list of measured and predicted phases of these elements, in the same method. Most of those were relaxed by a learned potential and then loosely by DFT, which in a few left the potential's cell as it was.", "In our tests the cohesive energies of 22 transition metals missed by 0.4 eV per atom on average, and a compound carries its elements' errors in proportion.", "The states at the Fermi level are averaged over about 0.1 eV.", "A label such as Mg1 counts that element's sites, in the structure's order.", "The formation energy is relative to hcp Mg, bcc Ta and fcc Al.", "Our list of phases has no other structure of this formula, so none was compared."], "values": {"formation_energy_eV_per_atom": -0.135, "energy_above_hull_meV_per_atom": 0, "cohesive_energy_eV_per_atom": 3.86, "band_gap_eV": 0.0, "states_at_fermi_level_per_eV_per_atom": 0.33, "unenhanced_sommerfeld_coefficient_mJ_per_K2_per_mol_of_atoms": 0.78, "density_g_per_cm3": 3.83, "volume_Å3_per_atom": 17.34, "magnetic_order": "none", "formation_energy_with_spin_orbit_eV_per_atom": -0.135, "band_gap_with_spin_orbit_eV": 0.0, "states_at_fermi_level_with_spin_orbit_per_eV_per_atom": 0.33, "dimensions_of_bonding": 3, "is_polar": false, "nearest_neighbours_Å": {"Ta–Al": 2.61, "Al–Al": 2.72, "Mg–Al": 3.13, "Mg–Mg": 3.19}, "neighbours": {"Mg1": "4 Mg at 3.19 Å and 12 Al at 3.22 Å", "Mg2": "12 Al at 3.13 Å and 2 Mg at 3.19 Å", "Ta": "12 Al (6 at 2.61 and 6 at 2.88 Å) [icosahedron]", "Al1": "2 Ta at 2.61 Å and 10 Al (2 at 2.72, 4 at 2.89 and 4 at 2.96 Å)", "Al2": "8 Al at 2.72 to 3.01 Å, 1 Ta at 2.88 Å and 3 Mg (2 at 3.13 and 1 at 3.22 Å)"}, "lowest_mixture_of_other_formulas": [{"formula": "MgAl2", "space_group": "P6_3/mmc", "share_of_atoms": 0.391, "formation_energy_eV_per_atom": -0.012, "structure_is_from": "the Materials Project"}, {"formula": "TaAl3", "space_group": "I4/mmm", "share_of_atoms": 0.348, "formation_energy_eV_per_atom": -0.369, "structure_is_from": "the Materials Project"}, {"formula": "Al", "share_of_atoms": 0.261}], "energy_above_that_mixture_meV_per_atom": -2}, "structure": {"origin_choice": 2, "cell": {"a": 14.723}, "sites": [["Mg", "8a", 0.125, 0.125, 0.125], ["Mg", "16c", 0, 0, 0], ["Ta", "16d", 0.5, 0.5, 0.5], ["Al", "48f", 0.4828, 0.125, 0.125], ["Al", "96g", 0.0593, 0.0593, 0.3231]], "relaxed_in": "r²SCAN", "before_relaxation": {"source": "a calculated one from the Materials Project", "space_group": "Fd-3m", "origin_choice": 2, "cell": {"a": 14.713}, "sites": [["Mg", "8a", 0.125, 0.125, 0.125], ["Mg", "16c", 0, 0, 0], ["Ta", "16d", 0.5, 0.5, 0.5], ["Al", "48f", 0.4828, 0.125, 0.125], ["Al", "96g", 0.0592, 0.0592, 0.3232]]}}, "notes_on_the_results": {"notes": ["The relaxed crystal is itself among the listed phases, one from the Materials Project, and the Materials Project or the COD lists a sample in its space group.", "No moments survive from a start with parallel spins."]}, "run_times": {"relaxation_and_ground_state": ["The learned potential PET-MAD, first guess at the structure, which DFT may not use (46 atoms): 14 s on 4 vCPUs (Intel Xeon).", "r²SCAN single point (46 atoms, 16 k-points, spin-polarised): 37 s on 4 vCPUs (AMD EPYC).", "r²SCAN single point, 3 runs (46 atoms): from 7 s (4×4×4 k-mesh, light settings) to 14 s (4×4×4 k-mesh, spin-polarised, light settings) on 16 vCPUs (AMD EPYC), summing to 34 s.", "r²SCAN relaxation (46 atoms, 4×4×4 k-mesh, 3 steps): 9 s on 16 vCPUs (AMD EPYC).", "r²SCAN single point with band energies (46 atoms, 4×4×4 k-mesh, bands at 32 k-points): 19 s on 16 vCPUs (AMD EPYC).", "r²SCAN single point with density of states (46 atoms, 3×3×3 k-mesh, 6×6×6 k-mesh for the density of states): 12 s on 16 vCPUs (AMD EPYC).", "r²SCAN+SOC single point with density of states (46 atoms, 3×3×3 k-mesh, 6×6×6 k-mesh for the density of states): 29 s on 16 vCPUs (AMD EPYC).", "Together these used 31 vCPU-minutes."]}}